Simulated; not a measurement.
{"material": "amorphous SiO₂/largely crystalline HfO₂ with an oxide layer of 75% Zr and 25% Ta", "family": "dipole layers between amorphous silica and largely crystalline hafnia", "design": {"dopant": "Zr", "codopant": "Ta", "share": 25}, "added_cations_1e14_per_cm2": {"Ta": 1.81, "Zr": 5.44}, "method": "Learned potentials made this structure. NEP89 quenched the two films, and PET-MAD relaxed them, and then, with every mass set to 25 u, melted the middle of the stack at 5000 K, held it at 3200 K for 4.5 ps, cooled it to 1400 K in 9 ps and then to 100 K, and relaxed it. r²SCAN at 500 eV (PAW, Γ point, dipole correction) then relaxed it for up to 12 steps, towards 0.12 eV/Å. Atoms tagged 0 stayed where the potentials put them, and those tagged 2 moved as one body. The undoped stacks' and crystalline oxides' values were calculated beforehand in the DFT code, with the same PAW files. A threshold shift is the vacuum step of a blank, which is the same stack with a layer of HfO₂, less this stack's.", "check_against_measurements": "This method missed its check: for six elements, differences between mean shifts were 0.32 V off, where 0.25 was allowed and predicting no change gives 0.44. That supports a large change's direction, and not its size. The other quantities are unchecked. No measured shift was compared for Zr.", "limits": "There is no silicon channel, gate metal or fixed charge, and the layer was put at the interface by hand. The potentials have no explicit long-range electrostatics. PET-MAD's energies favour large dipoles more than r²SCAN's do, so it probably exaggerates differences between layers. The slab's free faces can set its gap. The melt's height is fixed by an assumed volume for each oxide, which the added thickness mostly repeats.", "note": "This is one small glass. Its step scatters from glass to glass by 0.6 to 1.2 V, depending on the layer, so only the mean of many is a prediction. A state's shares are as the DFT code divides it among the atoms, and another division would give other shares.", "zero_of_the_shifts": "The blank only adds HfO₂ to HfO₂, which should shift nothing, yet its vacuum step lies 0.26 ± 0.05 V from that of the stack with no layer, for an unknown cause. So the zero of these shifts is unsure by about that much, and those from the blank were mostly more negative than the measured ones. This layer's mean shift is negative from the blank and positive from the stack with no layer, so the calculation doesn't show which way it moves a threshold.", "threshold_shift_of_all_cells_V": {"mean": -0.126, "standard_error": 0.059, "cells": 127, "mean_from_the_stack_with_no_layer": 0.139}, "r2SCAN": {"vacuum_step_hafnia_less_silica_eV": -1.97, "slab_gap_eV": 3.437, "highest_filled_state_shares": {"Si": 0.01, "O": 0.95, "Hf": 0.01, "Zr": 0.02, "Ta": 0.0}, "lowest_empty_state_shares": {"Si": 0.0, "O": 0.46, "Hf": 0.53, "Zr": 0.0, "Ta": 0.01}, "threshold_shift_V": 0.809, "largest_force_left_eV_per_angstrom": 0.08, "dopants": {"Ta": {"effective_coordination_number": 5.59, "oxygen_bond_angstrom": 1.989, "share_of_its_oxygens_on_Si": 0.0, "share_of_its_oxygens_on_Hf": 0.92}, "Zr": {"effective_coordination_number": 5.15, "oxygen_bond_angstrom": 2.074, "share_of_its_oxygens_on_Si": 0.37, "share_of_its_oxygens_on_Hf": 0.63}}, "Si_O_Si_bridges": 39, "oxygens_on_one_Si": 18, "O_O_bonds": 0}, "structure_from_the_learned_potentials": {"cell_angstrom": [10.5, 10.5, 30.0], "elements": "Si Si O O Si O Si O Si Si O O O O O O Si O O Si O O Si O O O O O Si O O O O Si O O Si Si O O Si O Si Si O O Si Si O O O O O O Si O O O O O O O Si O O Si O Si Si O O Si O O O O O O Hf O Hf O O O Hf O O O O O O O Hf O O Hf O O O Hf O Hf Hf Hf Hf O Hf O Hf Hf O Hf O O O O O Hf O O Hf Hf O O Hf Hf O O O O O O O O O Hf Hf O O O Hf O Hf Hf O O O Zr O O O Zr O Ta O Zr O O Ta Zr O Zr O O Zr O O O O", "tags": "0101000011100001110111100100111111100110000111000101011000111001111011102221111221112111112212221111212212212112212121122121211112111222112111121111111111111111111111111", "positions_angstrom": [[4.026, 0.804, 6.263], [7.612, 8.926, 17.028], [7.85, 9.579, 5.417], [8.047, 5.92, 10.034], [6.425, 9.243, 6.175], [7.815, 1.216, 8.631], [9.622, 6.257, 6.092], [5.628, 2.714, 8.91], [4.736, 7.824, 10.824], [2.672, 2.568, 10.967], [3.453, 9.402, 16.824], [0.784, 2.546, 5.572], [5.471, 4.987, 5.623], [0.204, 5.222, 5.392], [9.85, 6.064, 7.711], [6.081, 7.606, 9.979], [6.983, 2.186, 9.634], [1.875, 9.484, 9.281], [6.724, 6.075, 7.684], [6.643, 6.212, 9.306], [10.328, 4.552, 9.858], [3.497, 3.716, 10.189], [8.795, 4.523, 10.405], [9.876, 7.841, 5.745], [8.093, 5.905, 5.583], [4.396, 9.219, 11.655], [2.8, 4.302, 5.511], [1.184, 4.244, 7.585], [7.15, 8.755, 13.726], [9.578, 10.221, 12.038], [1.319, 6.621, 9.095], [2.034, 1.662, 9.746], [8.939, 4.06, 11.92], [4.689, 3.987, 9.185], [5.547, 5.166, 9.86], [3.598, 0.368, 7.796], [8.024, 10.09, 8.54], [1.944, 7.937, 9.857], [4.679, 7.001, 12.382], [4.524, 2.376, 6.107], [1.084, 0.961, 5.875], [5.212, 10.276, 5.791], [9.383, 9.387, 5.987], [8.69, 9.076, 11.379], [9.718, 10.059, 19.462], [3.607, 1.631, 11.876], [1.238, 4.073, 5.973], [2.177, 0.593, 8.585], [4.113, 4.438, 7.764], [6.574, 1.624, 11.084], [6.049, 7.687, 5.776], [3.522, 7.5, 9.861], [2.629, 0.649, 5.395], [8.28, 9.367, 9.891], [7.487, 3.508, 14.728], [6.734, 9.429, 7.777], [9.28, 9.691, 7.592], [1.032, 0.646, 7.463], [7.97, 3.442, 9.587], [1.604, 3.425, 11.8], [9.448, 7.648, 11.431], [10.432, 10.447, 5.294], [4.257, 4.004, 6.207], [5.132, 1.154, 14.593], [7.719, 7.288, 14.06], [0.217, 7.437, 12.416], [10.448, 8.334, 13.762], [0.467, 5.274, 8.605], [4.293, 8.529, 13.144], [7.265, 8.987, 12.148], [1.488, 7.813, 11.456], [6.55, 6.152, 6.09], [5.6, 9.845, 23.894], [8.065, 8.426, 22.552], [3.05, 9.969, 24.007], [7.948, 10.031, 14.466], [5.044, 3.858, 12.768], [0.369, 1.252, 22.046], [6.702, 0.868, 15.619], [0.073, 9.997, 24.05], [9.901, 1.422, 23.698], [8.987, 5.245, 16.704], [0.257, 8.313, 21.927], [2.993, 8.414, 14.041], [9.668, 4.76, 23.565], [4.591, 10.021, 19.816], [7.612, 2.76, 16.219], [1.462, 6.594, 20.252], [0.765, 9.896, 15.572], [7.283, 2.404, 20.334], [3.161, 6.626, 23.935], [8.089, 4.574, 22.381], [8.295, 0.959, 19.188], [0.665, 3.085, 23.844], [8.534, 6.452, 24.025], [6.821, 10.03, 22.324], [6.402, 4.645, 14.843], [6.472, 1.207, 18.229], [5.606, 4.914, 21.896], [9.679, 3.271, 16.554], [5.629, 1.37, 22.089], [2.951, 10.139, 18.548], [4.304, 8.309, 23.446], [1.994, 3.081, 22.318], [0.023, 0.231, 17.274], [2.817, 8.336, 22.032], [1.706, 10.032, 22.401], [6.325, 5.187, 18.301], [4.356, 1.122, 23.698], [6.632, 4.367, 20.166], [0.735, 3.818, 15.253], [9.726, 8.101, 23.602], [0.474, 6.512, 23.906], [7.041, 6.54, 20.432], [2.895, 4.874, 22.091], [8.568, 7.728, 16.492], [5.882, 1.813, 24.706], [2.592, 2.955, 18.546], [6.29, 9.529, 16.394], [8.752, 3.032, 24.406], [7.03, 6.401, 22.508], [8.149, 6.244, 18.201], [8.14, 0.942, 22.976], [0.243, 4.878, 21.854], [4.424, 5.01, 23.6], [5.775, 8.299, 19.835], [8.467, 10.295, 17.312], [1.842, 9.843, 20.289], [4.423, 7.33, 18.92], [3.581, 3.086, 23.769], [9.617, 2.069, 18.22], [3.413, 4.265, 17.233], [1.143, 8.996, 17.918], [5.653, 6.838, 23.882], [2.834, 1.218, 22.177], [1.788, 6.536, 22.337], [5.393, 1.956, 12.681], [6.965, 10.238, 20.332], [6.113, 4.365, 24.386], [1.671, 3.407, 20.215], [2.095, 8.389, 15.854], [5.072, 6.61, 15.649], [0.429, 8.465, 19.757], [6.942, 2.879, 23.467], [9.85, 1.412, 15.74], [9.824, 6.886, 19.061], [5.584, 8.302, 21.822], [0.221, 5.038, 19.755], [8.714, 4.631, 19.458], [7.268, 2.197, 13.826], [0.882, 4.222, 17.813], [4.605, 6.034, 17.386], [0.704, 6.63, 15.715], [1.876, 5.123, 16.094], [8.942, 4.212, 14.506], [4.854, 5.453, 13.891], [0.091, 5.946, 13.12], [3.008, 5.104, 14.616], [5.456, 1.387, 19.824], [10.026, 0.064, 13.963], [0.128, 1.768, 13.308], [0.086, 3.686, 12.993], [2.678, 6.699, 16.994], [5.57, 8.917, 14.022], [9.32, 6.408, 14.883], [1.646, 1.254, 17.908], [3.923, 1.449, 18.569], [4.881, 3.244, 19.857], [7.203, 8.149, 18.413]]}, "structure_after_r2SCAN": {"cell_angstrom": [10.5, 10.5, 30.0], "elements": "Si Si O O Si O Si O Si Si O O O O O O Si O O Si O O Si O O O O O Si O O O O Si O O Si Si O O Si O Si Si O O Si Si O O O O O O Si O O O O O O O Si O O Si O Si Si O O Si O O O O O O Hf O Hf O O O Hf O O O O O O O Hf O O Hf O O O Hf O Hf Hf Hf Hf O Hf O Hf Hf O Hf O O O O O Hf O O Hf Hf O O Hf Hf O O O O O O O O O Hf Hf O O O Hf O Hf Hf O O O Zr O O O Zr O Ta O Zr O O Ta Zr O Zr O O Zr O O O O", "tags": "0101000011100001110111100100111111100110000111000101011000111001111011102221111221112111112212221111212212212112212121122121211112111222112111121111111111111111111111111", "positions_angstrom": [[4.026, 0.804, 6.263], [7.943, 9.066, 17.116], [7.85, 9.579, 5.417], [8.081, 5.916, 10.046], [6.425, 9.243, 6.175], [7.815, 1.216, 8.631], [9.622, 6.257, 6.092], [5.628, 2.714, 8.91], [4.821, 7.864, 10.855], [2.725, 2.58, 10.966], [3.776, 9.596, 16.908], [0.784, 2.546, 5.572], [5.471, 4.987, 5.623], [0.204, 5.222, 5.392], [9.85, 6.064, 7.711], [6.152, 7.622, 9.996], [6.979, 2.174, 9.643], [1.896, 9.477, 9.27], [6.724, 6.075, 7.684], [6.68, 6.22, 9.307], [10.337, 4.528, 9.846], [3.541, 3.729, 10.195], [8.83, 4.528, 10.448], [9.876, 7.841, 5.745], [8.093, 5.905, 5.583], [4.544, 9.267, 11.707], [2.8, 4.302, 5.511], [1.184, 4.244, 7.585], [7.356, 8.8, 13.795], [9.7, 10.28, 12.072], [1.356, 6.607, 9.121], [2.086, 1.643, 9.774], [9.04, 4.157, 11.987], [4.716, 4.006, 9.176], [5.577, 5.18, 9.856], [3.598, 0.368, 7.796], [8.024, 10.09, 8.54], [2.003, 7.937, 9.854], [4.828, 7.054, 12.424], [4.524, 2.376, 6.107], [1.084, 0.961, 5.875], [5.212, 10.276, 5.791], [9.383, 9.387, 5.987], [8.81, 9.14, 11.391], [10.077, 10.207, 19.583], [3.667, 1.708, 11.939], [1.238, 4.073, 5.973], [2.177, 0.593, 8.585], [4.113, 4.438, 7.764], [6.571, 1.604, 11.096], [6.049, 7.687, 5.776], [3.597, 7.548, 9.899], [2.629, 0.649, 5.395], [8.322, 9.434, 9.924], [7.705, 3.556, 14.733], [6.734, 9.429, 7.777], [9.28, 9.691, 7.592], [1.032, 0.646, 7.463], [7.974, 3.418, 9.71], [1.651, 3.473, 11.759], [9.574, 7.71, 11.432], [10.432, 10.447, 5.294], [4.257, 4.004, 6.207], [5.297, 1.173, 14.609], [7.942, 7.35, 14.172], [0.339, 7.501, 12.424], [10.583, 8.403, 13.768], [0.467, 5.274, 8.605], [4.494, 8.579, 13.197], [7.421, 9.005, 12.214], [1.607, 7.843, 11.473], [6.55, 6.152, 6.09], [6.018, 10.03, 24.014], [8.484, 8.611, 22.671], [3.468, 10.154, 24.127], [8.152, 10.105, 14.495], [5.178, 3.927, 12.842], [0.794, 1.454, 22.172], [6.896, 0.947, 15.605], [0.491, 10.181, 24.17], [10.32, 1.607, 23.817], [9.257, 5.363, 16.765], [0.668, 8.482, 22.05], [3.212, 8.483, 14.126], [10.087, 4.944, 23.684], [4.97, 10.18, 19.898], [7.844, 2.797, 16.216], [1.847, 6.77, 20.373], [1.011, 9.936, 15.613], [7.712, 2.555, 20.434], [3.58, 6.811, 24.055], [8.508, 4.759, 22.5], [8.655, 1.103, 19.272], [1.084, 3.27, 23.964], [8.953, 6.637, 24.145], [7.24, 10.215, 22.444], [6.64, 4.706, 14.864], [6.799, 1.362, 18.359], [6.032, 5.088, 22.032], [9.922, 3.373, 16.574], [6.048, 1.555, 22.208], [3.314, 10.309, 18.656], [4.723, 8.493, 23.566], [2.413, 3.266, 22.438], [0.355, 0.35, 17.301], [3.236, 8.52, 22.151], [2.124, 10.217, 22.521], [6.699, 5.369, 18.432], [4.775, 1.307, 23.818], [7.053, 4.539, 20.286], [0.972, 3.978, 15.323], [10.145, 8.286, 23.722], [0.893, 6.697, 24.026], [7.431, 6.727, 20.56], [3.313, 5.058, 22.21], [8.887, 7.865, 16.562], [6.301, 1.997, 24.826], [2.823, 3.084, 18.596], [6.606, 9.648, 16.493], [9.17, 3.217, 24.526], [7.449, 6.585, 22.628], [8.524, 6.41, 18.289], [8.559, 1.127, 23.096], [0.657, 5.065, 21.978], [4.842, 5.194, 23.72], [6.146, 8.465, 19.942], [8.81, 10.411, 17.422], [2.221, 10.004, 20.402], [4.795, 7.513, 19.004], [3.999, 3.271, 23.889], [9.942, 2.201, 18.252], [3.711, 4.388, 17.339], [1.503, 9.148, 18.017], [6.072, 7.023, 24.002], [3.253, 1.402, 22.297], [2.206, 6.721, 22.457], [5.469, 2.013, 12.716], [7.341, 10.394, 20.45], [6.531, 4.55, 24.506], [2.051, 3.582, 20.321], [2.426, 8.52, 15.991], [5.35, 6.66, 15.771], [0.795, 8.636, 19.86], [7.36, 3.064, 23.586], [10.15, 1.511, 15.778], [10.214, 7.047, 19.137], [5.977, 8.497, 21.942], [0.606, 5.222, 19.872], [9.105, 4.815, 19.567], [7.424, 2.258, 13.827], [1.175, 4.379, 17.897], [4.919, 6.137, 17.521], [0.994, 6.771, 15.769], [2.14, 5.262, 16.189], [9.166, 4.255, 14.576], [5.089, 5.528, 13.959], [0.248, 6.022, 13.162], [3.271, 5.187, 14.717], [5.835, 1.567, 19.959], [10.234, 0.121, 13.981], [0.302, 1.834, 13.33], [0.218, 3.766, 13.019], [2.98, 6.823, 17.092], [5.772, 8.931, 14.096], [9.589, 6.518, 14.955], [1.978, 1.377, 17.926], [4.208, 1.658, 18.815], [5.347, 3.43, 20.018], [7.57, 8.305, 18.516]]}, "run_times": ["melt and quench of 2 cells with the learned potential PET-MAD, 64 runs (169 atoms): 3,575 to 5,745 s each on 4 vCPUs (AMD EPYC).", "r²SCAN relaxation, 128 runs (169 atoms): 101 to 1,097 s each on 16 vCPUs (AMD EPYC, Intel Xeon).", "HSE06 single point, 4 runs (169 atoms): 649 to 826 s each on 16 vCPUs (AMD EPYC, Intel Xeon)."]}